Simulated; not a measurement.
{"formula": "NbPtSi", "space_group": "Pnma", "property": "pair of antisites", "of": {"defect": "Nb and Pt on each other's sites", "charge": 0}, "method": {"name": "r²SCAN supercell, relaxed in a fixed cell", "program": "dft", "known_error": "It wasn't checked against measurement; in our tests larger cells changed it by up to 0.52 eV, and may change it by more where the two atoms aren't neighbours or leave their sites."}, "notes": ["Two nearby atoms of unlike elements, from among Nb, Pt and Si, were exchanged in a supercell of 48 atoms that repeats every 9.8 Å, and all atoms were relaxed in the fixed cell.", "The values leave out spin–orbit coupling."], "structure": {"cell": {"a": 6.465, "b": 3.818, "c": 7.383}, "sites": [["Nb", "4c", 0.0267, 0.25, 0.1638], ["Pt", "4c", 0.1514, 0.25, 0.5656], ["Si", "4c", 0.27, 0.25, 0.8737]], "relaxed_in": "r²SCAN", "starting_structure": "a measured one from the Crystallography Open Database"}, "values": {"energy_to_exchange_two_nearby_atoms_eV": 2.11}, "ground_state": {"method": "r²SCAN", "program": "dft", "energy_above_hull_meV_per_atom": 0, "magnetic_order": "none"}, "notes_on_the_results": {"notes": ["The cheapest pair is Nb–Pt (2.96 Å), whose exchange takes 2.11 eV.", "The mean distance to the atoms that were nearest to each site goes from 2.81 to 2.75 Å with Pt on Nb's site (2 Pt, 1 Nb and 5 Si, which end at 2.44 to 2.87 Å) and from 2.44 to 2.52 Å with Nb on Pt's site (4 Si).", "A learned potential (PET-OMat) gave DFT its first guesses, and found no other low minimum by pushing the atoms around this pair, leaving aside any in which it goes back. Also relaxed: Nb–Pt (2.92 Å), 0.36 eV higher; Pt–Si (2.43 Å), 0.38 eV higher; Nb–Pt (2.99 Å), 0.41 eV higher; Pt–Si (2.40 Å), 0.56 eV higher; Pt–Si (2.51 Å), 0.58 eV higher; Nb–Pt (3.07 Å), 0.60 eV higher. That comparison is only on the relaxation's coarser k-points. Further pairs were relaxed only with that potential, which puts Nb–Si (2.66 Å), Nb–Si (2.72 Å) and Nb–Si (2.79 Å) higher, though it can misrank them."]}, "run_times": {"this_property": ["The learned potential PET-OMat, relaxations of a supercell with an antisite pair (48 atoms, 10 defect positions): 31 s on 16 vCPUs (AMD EPYC).", "r²SCAN relaxation in a fixed cell, 8 runs (48 atoms, 3×3×3 k-mesh): from 38 s (5 steps) to 69 s (6 steps) on 16 vCPUs (AMD EPYC), summing to 7.2 min.", "r²SCAN single point, 16 runs: from 13 s (12 atoms, 864 k-points) to 1.9 min (48 atoms, 6×6×6 k-mesh) on 16 vCPUs (AMD EPYC), summing to 18 min.", "r²SCAN single point (12 atoms, 108 k-points): 11 s on 4 vCPUs (AMD EPYC).", "Together these used 6.9 vCPU-hours.", "Its runs, timed or not, include those on the perfect crystal."]}}